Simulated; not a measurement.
{"formula": "Pd2Te3", "space_group": "R-3m", "property": "band gap", "method": {"name": "HSE06, without phonons or spin–orbit coupling, but for the values that name the coupling", "program": "dft", "known_error": "In our tests HSE06 closed several narrow gaps, of up to 0.3 eV, and an optical one of 0.75 eV. A zero can also be false where the real crystal has a lower symmetry."}, "notes": ["The calculation keeps the crystal's symmetry, so it could miss a gap that needs orbitals or charges to order, or atoms to pair."], "caution": "The crystal's structure or ground state is in some doubt; see the notes after the results.", "structure": {"cell": {"a": 4.036, "c": 50.158}, "sites": [["Pd", "6c", 0, 0, 0.0516], ["Pd", "6c", 0, 0, 0.153], ["Te", "6c", 0, 0, 0.2542], ["Te", "6c", 0, 0, 0.3578], ["Te", "6c", 0, 0, 0.4622]], "relaxed_in": "r²SCAN+rVV10", "starting_structure": "a calculated one, made by putting other elements into a structure from the Materials Project or the Crystallography Open Database and relaxing it with the learned potential PET-OMat"}, "values": {"band_gap_eV": 0.0, "band_gap_with_spin_orbit_eV": 0.0}, "ground_state": {"method": "r²SCAN+rVV10", "program": "dft", "energy_above_hull_meV_per_atom": 21, "band_gap_eV": 0.0, "band_gap_with_spin_orbit_eV": 0.0, "magnetic_order": "none"}, "notes_on_the_results": {"notes": ["When HSE06 is made self-consistent with spin–orbit coupling, there is still no gap.", "The remaining notes are on the crystal's structure and ground state.", "Another structure of this formula, one from OQMD in space group P-3m1, lies 9 meV per atom below the crystal."]}, "run_times": {"this_property": ["HSE06 single point with band energies (10 atoms, 100 k-points, bands at 7 k-points): 3.4 min on 16 vCPUs (AMD EPYC).", "HSE06 single point (10 atoms, 100 k-points): 63 s on 16 vCPUs (AMD EPYC).", "r²SCAN+SOC single point with band energies (10 atoms, 128 k-points, with a search for the band edges over many further k-points): 38 s on 16 vCPUs (Intel Xeon).", "HSE06+SOC single point with band energies (10 atoms, 100 k-points, bands at 3 k-points): 5.1 min on 32 vCPUs (Intel Xeon).", "r²SCAN single point, 2 runs (10 atoms): 7 s (49 k-points) and 40 s (400 k-points) on 4 vCPUs (Intel Xeon).", "r²SCAN single point with band energies (10 atoms, 200 k-points, bands at 111 k-points): 26 s on 16 vCPUs (Intel Xeon).", "Together these used 4.2 vCPU-hours."]}}